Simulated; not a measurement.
{"formula": "Ti3NbFe4", "space_group": "P4/mmm", "property": "plasma frequency and Fermi velocity", "method": {"name": "r²SCAN", "program": "The DFT code and BoltzTraP2 26.3.1", "known_error": "In our tests on 28 metals, its plasma frequencies missed the measured ones by 13% in the median and were mostly too high, most of all in the magnets Fe and FeSn, at 1.7 and 2.6 times the measured."}, "notes": ["BoltzTraP2 interpolated the bands from 1156 irreducible k-points. The sums over the Fermi surface are at 300 K, without spin–orbit coupling. The plasma frequency is Drude's, unscreened. All electrons are taken to have one mean free path λ, which isn't calculated. Correlations that make electrons heavier are left out.", "These are the figures of the magnetic order that is given, and can change much with that order.", "The remaining notes are on the crystal's structure and ground state.", "r²SCAN puts the magnetic metals Cr, Fe and Co too low in energy beside many of their compounds, so one that has been made can seem unstable, most of all where that element is among its competing phases.", "r²SCAN can give a metal moments that are too large, or that the real one lacks, and can choose the wrong order."], "values": {"plasma_frequency_eV": 5.0, "rms_fermi_velocity_1e5_m_per_s": 4.43, "resistivity_times_mean_free_path_1e-16_ohm_m2": 9.29, "lowest_plasma_frequency_eV": 4.74, "highest_plasma_frequency_eV": 5.13, "resistivity_times_mean_free_path_along_best_axis_1e-16_ohm_m2": 8.77, "resistivity_times_mean_free_path_along_worst_axis_1e-16_ohm_m2": 10.5, "spin_polarisation_of_current_percent": 34}, "structure": {"cell": {"a": 3.023, "c": 12.109}, "sites": [["Ti", "1a", 0, 0, 0], ["Ti", "2g", 0, 0, 0.2467], ["Nb", "1b", 0, 0, 0.5], ["Fe", "2h", 0.5, 0.5, 0.1235], ["Fe", "2h", 0.5, 0.5, 0.3714]], "relaxed_in": "r²SCAN", "starting_structure": "a calculated one from the Alexandria database"}, "ground_state": {"method": "r²SCAN", "program": "dft", "energy_above_hull_meV_per_atom": 58, "magnetic_order": "ferrimagnetic"}, "notes_on_the_results": {"notes": ["The plasma frequency is 5.13 eV in the ab plane and 4.74 along c, with a root mean square of 5.00.", "The resistivity times λ is 8.77 × 10⁻¹⁶ Ω m² in the ab plane and 10.5 along c, with a harmonic mean of 9.29.", "The mean plasma frequency is 4.10 eV for the majority spin and 2.86 eV for the minority spin, which add in squares. In these sums the two spins have 0.40 and 0.28 states per eV and atom, with root-mean-square velocities of 4.74 and 3.96 × 10⁵ m/s. With one relaxation time, the current's spin polarisation is 34%, in favour of the majority spin."]}, "run_times": {"this_property": ["r²SCAN single point with band energies, 8 runs (8 atoms, 768 k-points, spin-polarised): from 10 s (bands at 84 k-points) to 23 s (bands at 578 k-points) on 16 vCPUs (AMD EPYC), summing to 2.5 min.", "BoltzTraP2, band interpolation and Boltzmann transport, 4 runs (8 atoms): from 10 s (20 bands, 180 irreducible k-points) to 24 s (20 bands, 1,156 irreducible k-points) on 4 vCPUs (AMD EPYC), summing to 60 s.", "Together these used 45 vCPU-minutes."]}}